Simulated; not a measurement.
{"material": "amorphous In₉₅Al₅ oxide", "nominal_atomic_percent": {"Al": 2.0, "In": 38.0, "O": 60.0}, "how_its_cells_were_made": "The learned potential PET-MAD-S 1.6 cooled 6 melts of about 100 atoms (starting temperature 3100 to 3600 K) at 69 to 80 K/ps, with its pressure corrected to DFT's, to 45% of their starting temperature, and then to 300 K in a few ps. VASP, in r²SCAN+rVV10 without spin, then relaxed each glass's atoms and volume at 0 K. Springs kept the hot anions from pairing. So fast a quench leaves more disorder than a real glass has, and the composition may really crystallise or unmix.", "cell": "Number 5 of 6. One cell's values scatter about the glass's.", "atoms_in_the_cell": {"Al": 2, "In": 38, "O": 60}, "structure": {"method": "A learned potential's quench, last relaxed in r²SCAN+rVV10 by our DFT code.", "cubic_cell_side_angstrom": 10.951, "positions_angstrom": {"Al": [[7.49, 5.7, 1.67], [10.2, 1.64, 5.31]], "In": [[8.53, 1.46, 7.88], [4.79, 4.99, 3.29], [4.18, 4.1, 6.35], [7.21, 10.52, 2.22], [0.42, 4.23, 0.46], [10.07, 4.32, 3.35], [7.11, 2.01, 4.13], [8.24, 2.42, 0.49], [5.31, 2.91, 0.87], [10.27, 6.92, 6.05], [0.35, 9.42, 7.38], [4.0, 8.63, 2.59], [2.17, 2.78, 3.49], [1.01, 8.83, 0.45], [10.52, 0.66, 1.89], [3.51, 6.29, 10.82], [3.29, 7.45, 5.65], [8.64, 10.1, 5.03], [6.06, 8.47, 10.7], [6.52, 7.41, 7.64], [5.42, 0.96, 9.06], [0.43, 1.32, 9.29], [3.02, 3.39, 9.41], [7.33, 4.6, 5.83], [1.13, 6.32, 8.55], [3.54, 8.98, 8.77], [7.0, 7.59, 4.38], [9.95, 7.71, 2.38], [1.1, 3.58, 6.56], [2.71, 0.77, 6.6], [9.37, 4.23, 8.39], [8.83, 10.04, 9.92], [8.95, 6.96, 9.97], [5.25, 10.01, 5.69], [1.32, 10.09, 4.11], [2.56, 0.7, 0.71], [6.16, 4.33, 8.97], [1.77, 6.29, 3.08]], "O": [[9.53, 2.44, 9.64], [4.57, 8.35, 7.04], [3.25, 10.45, 4.97], [4.71, 3.03, 8.12], [3.3, 5.53, 4.69], [0.76, 6.97, 1.39], [10.33, 8.98, 5.54], [2.13, 7.81, 9.85], [5.0, 8.18, 4.37], [9.19, 5.75, 2.06], [1.48, 2.51, 10.76], [5.79, 9.2, 1.66], [8.19, 6.47, 5.75], [0.63, 10.93, 0.03], [0.28, 3.01, 4.6], [1.56, 7.6, 6.8], [7.35, 6.96, 0.51], [4.88, 10.05, 9.9], [1.88, 2.16, 8.05], [10.32, 7.66, 8.26], [7.36, 0.2, 8.92], [2.83, 2.69, 5.49], [10.01, 2.85, 1.59], [9.55, 0.78, 3.74], [7.11, 8.92, 6.1], [2.85, 9.62, 1.2], [4.74, 0.44, 7.14], [1.93, 5.1, 10.17], [3.76, 6.53, 1.95], [8.51, 3.51, 4.48], [10.81, 6.28, 4.12], [5.72, 3.59, 4.82], [3.96, 3.31, 2.44], [4.86, 7.24, 9.52], [5.68, 5.56, 6.89], [2.05, 10.32, 8.14], [2.29, 8.16, 3.88], [6.6, 10.92, 4.24], [8.49, 1.03, 5.88], [10.28, 2.48, 7.02], [10.1, 10.81, 8.44], [8.67, 0.23, 0.79], [1.65, 0.98, 2.63], [6.71, 1.64, 2.06], [6.58, 5.97, 3.17], [2.54, 4.84, 7.54], [7.72, 5.74, 8.72], [4.03, 1.67, 10.64], [10.76, 5.18, 7.14], [0.64, 0.43, 5.68], [9.8, 8.54, 0.15], [7.56, 8.46, 9.19], [8.3, 8.82, 3.26], [7.06, 4.11, 1.2], [7.62, 3.38, 7.53], [0.1, 9.56, 2.49], [1.2, 4.37, 2.44], [10.23, 5.28, 10.01], [4.62, 4.52, 10.49], [6.6, 2.52, 10.11]]}}, "density": {"method": "The volume that VASP's r²SCAN+rVV10 gave after the learned potential's quench.", "known_error": "It was 4% from the measured density (root mean square) in 45 oxide glasses and dense films.", "g_per_cm3": 6.8}, "thermal_conductivity": {"method": "Calculated by the harmonic theory of Allen and Feldman, in r²SCAN+rVV10 without spin, by our plane-wave PAW DFT code. That relaxed the cell's atoms again at its volume, to 0.003 eV/Å, and found its force constants by perturbation theory, at 500 eV and Γ. They were interpolated to 4×4×4 wavevectors, with the long-ranged forces of the Born charges. A mode's diffusivity sums its couplings to the others by the heat flux, and we gave that sum's delta function a Gaussian's standard deviation of 1 meV, which is four spacings of the lower half of the modes. The modes have Bose–Einstein statistics, and the structure is frozen at every temperature. Anharmonicity, the long free paths of sound waves, any electrons' heat and a film's interfaces are left out.", "known_error": "It usually reads low, and it failed its check on films. For about 55 bulk oxide glasses at room temperature, it gave a median 0.8 of the measured value, and 0.65 to 1.1 for eight in ten. About a quarter of those were measured as diffusivities, which we multiplied by our own heat capacities. For 19 oxide and nitride films the median was 0.8 too, but that range was 0.5 to 1.6, and it predicted the changes between one laboratory's films no better than assuming none. In–Zn and In–Ga–Zn oxides read 0.45 to 0.75, and no oxide of Hf or Zr could be checked. Other temperatures are nearly unchecked, and the cold values can be much lower still, as Si₃N₄'s was at 100 K.", "at_300_k_w_per_m_k": 0.821, "along_x_y_and_z_at_300_k_w_per_m_k": [0.872, 0.844, 0.747], "by_temperature_w_per_m_k": {"100 K": 0.454, "150 K": 0.601, "200 K": 0.703, "250 K": 0.773, "300 K": 0.821, "400 K": 0.878, "500 K": 0.909, "600 K": 0.927}}, "dielectric_response": {"method": "Perturbation theory in r²SCAN+rVV10 by our DFT code, on a shifted 2×2×2 mesh, with the ions' part from the harmonic modes at Γ. One soft mode can dominate that part in a cell.", "known_error": "These weren't themselves checked against measurements. In 356 oxide cells both constants were a median 2% above those of a method in VASP, whose static constant erred by about 25% against measured oxides. That one was 1.6 to 1.8 times too high for five of nine films with much La or Zr, and only 0.4 to 0.6 of the four highest measured constants, those of Nb₂O₅, SrTa₂O₆, LaLuO₃ and a bismuth borate.", "electronic_dielectric_constant": 4.45, "static_dielectric_constant": 16.0, "mean_born_charges_e": {"Al": 2.82, "In": 3.26, "O": -2.16}}, "run_times": ["r²SCAN+rVV10 relaxation, perturbation theory with a field and Allen–Feldman sums in our DFT code (100 atoms): 612 s on 16 vCPUs (AMD EPYC)."]}